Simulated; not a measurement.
{"formula": "CaLa3", "space_group": "R-3m", "property": "electric field gradients and quadrupole couplings", "method": {"name": "r²SCAN", "program": "dft", "known_error": "These runs use the DFT code's usual PAW data, as the ground state did."}, "notes": ["The gradients are for atoms at rest. Vzz is the tensor's principal value of largest size. A coupling is the size of eQVzz/h, for the isotope's tabulated quadrupole moment Q (Stone, IAEA, INDC(NDS)-0833, 2021). A site's number counts its element's sites in the structure's order.", "The gradients are those of the magnetic state, whose order, uneven filling of the orbitals or slight distortion can give a site a gradient or an asymmetry that the structure's symmetry forbids. Where it makes a site's atoms differ, the largest is given. An NQR line leaves out the hyperfine field of that order, which would split it."], "caution": "Some of these results are doubtful; see the notes after them.", "values": {"sites": {"Ca": {"Vzz_1e21_V_per_m2": -0.9, "asymmetry": 0.0, "isotope": "43Ca", "quadrupole_coupling_size_MHz": 0.891, "highest_NQR_line_MHz": 0.191}, "La1": {"Vzz_1e21_V_per_m2": 1.34, "asymmetry": 0.0, "Vzz_axis": "along c", "isotope": "139La", "quadrupole_coupling_size_MHz": 6.67, "highest_NQR_line_MHz": 1.43}, "La2": {"Vzz_1e21_V_per_m2": -0.46, "asymmetry": 0.0, "Vzz_axis": "along c", "isotope": "139La", "quadrupole_coupling_size_MHz": 2.27, "highest_NQR_line_MHz": 0.487}}}, "structure": {"cell": {"a": 3.797, "c": 37.762}, "sites": [["Ca", "3a", 0, 0, 0], ["La", "3b", 0, 0, 0.5], ["La", "6c", 0, 0, 0.2467]], "relaxed_in": "r²SCAN", "starting_structure": "a calculated one from the Alexandria database"}, "ground_state": {"method": "r²SCAN", "program": "dft", "energy_above_hull_meV_per_atom": null, "magnetic_order": "antiferromagnetic"}, "notes_on_the_results": {"notes": ["At Ca, a coarser mesh of k-points may change the gradient by up to a quarter, or by 0.04 × 10²¹ V/m² where it is small.", "The remaining notes are on the crystal's structure and ground state.", "Only some starts reach its moments, and DFT often gives such a metal moments that the real one lacks, so this one's may not be real.", "We don't give the energy above the hull, which is in doubt."]}, "run_times": {"this_property": ["r²SCAN single point with electric field gradients (8 atoms, 1,728 k-points, spin-polarised): 3.5 min on 16 vCPUs (Intel Xeon).", "r²SCAN single point with electric field gradients on a coarser k-mesh as a check (8 atoms, 578 k-points, spin-polarised): 4.3 min on 4 vCPUs (Intel Xeon).", "Together these used 73 vCPU-minutes."]}}